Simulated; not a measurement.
{"material": "Ru(0001) on MgGa₂O₄(001) (spinel structure)", "family": "metal films on oxides and halides", "design": {"metal": "Ru(0001)", "substrate": "MgGa2O4(001)"}, "interface": "Ru(0001) on MgGa₂O₄(001) (spinel structure)", "metal_structure": "hcp", "model": "A clean film on a clean face, at 0 K. It is strained to a common cell with at least six of its atoms to a layer, and never to a smaller one or a multiple of that, even where the two lattices match, so it usually meets the face at many different sites. The work of adhesion is the work to part them, or twice the metal's surface energy if that is less. The contact angle follows from it by the Young–Dupré equation.", "method": "r²SCAN+rVV10 with PAW at 450 eV, in the DFT code. The learned potential PET-MAD searched for the face's reconstruction and the film's placing, and DFT relaxed the lowest that it found, with the ceramic's lower half held and the film's outer layers rigid. There is no dipole correction. Each material's crystal and surface energy, and an insulator's band edges, were calculated once beforehand, and aren't among this design's timed runs.", "check_against_measurements": {"summary": "The work of adhesion was compared with published wetting, mostly read at second hand (Harding 1970, Ogino 1973, Li 1992, Gladkikh 2015, and others). Nearly all is of liquid drops, whose works were divided by 0.78, the median ratio of the liquids' measured tensions to the calculated surface energies. On 46 pairs, changes were 0.73 J/m² off, against 0.84 for predicting none, but changes of substrate alone were no better than predicting none, and Fe, Co and Ni on silica came out about 1 J/m² too low. So the least change is supported only for a change of metal. A single contact angle, fitted to all pairs, does better, at 0.60. Pairs that reacted in the laboratory were left out, though some are allowed here, such as Ti on MgO. The angle was not scored, and the height and the barrier are unchecked. Three pairs that were found later, on Y₂O₃ and BaTiO₃, were missed by 0.4 to 0.6 J/m², and leave those figures nearly as they are. Only 16 of the listed crystals were compared, so the rest are unchecked, as are films of Sb, Bi and compounds.", "properties": {"work of adhesion": {"bar": "missed, with an error in a change of 0.73 J/m² where at most 0.45 was allowed, and 73% of signs right where 80% were needed", "least_change_taken_as_resolved": "0.8 J/m²"}}, "failed": {"a work of adhesion's change between two substrates": "an error in a change of 0.68 J/m², against a bar of 0.45 and 0.60 for predicting no change"}}, "work_of_adhesion_J_per_m2": 1.31, "work_to_part_J_per_m2": 1.31, "work_to_part_before_sides_relax_J_per_m2": 1.74, "work_to_part_by_PET_MAD_J_per_m2": 0.86, "contact_angle_degrees": 127, "metal_surface_energy_J_per_m2": 3.24, "ceramic_surface_energy_mean_of_both_faces_J_per_m2": 1.37, "first_layer_above_highest_ceramic_atom_angstrom": 2.21, "first_layer_to_nearest_ceramic_atom": {"Ru–Mg": {"least_angstrom": 2.8, "mean_angstrom": 3.49}, "Ru–O": {"least_angstrom": 2.25, "mean_angstrom": 2.61}, "Ru–Ga": {"least_angstrom": 2.47, "mean_angstrom": 3.01}}, "area_angstrom2": 138.4, "film_principal_strains": [0.0672, -0.0183], "angle_as_laid_between_film_shortest_in_plane_bond_and_face_shortest_repeat_degrees": 0.0, "k_mesh": [3, 2, 1], "electron_barrier_with_HSE06_edges_eV": 1.45, "ceramic_HSE06_gap_on_its_mesh_eV": 5.2, "barrier_range_over_the_middle_atoms_eV": 0.64, "barrier_definition": "The bulk's HSE06 conduction edge, lined up on the electrostatic potential at the slab's middle atoms, less the slab's r²SCAN+rVV10 Fermi level. The range is the span of those atoms' line-ups. That span is between single sites of a thin, relaxed slab, and isn't the mean's error. In 101 test designs the innermost atoms alone moved the mean by at most about 0.25 eV.", "bulk_HSE06_and_r2SCAN_edges_seconds_on_16_CPUs": 27, "structure_relaxed_by_PET_MAD": {"cell_angstrom": [[5.883, 5.883, 0.0], [-11.766, 11.766, 0.0], [0.0, 0.0, 26.145]], "elements": ["Mg", "Mg", "O", "O", "O", "O", "O", "O", "O", "O", "Ga", "Ga", "Ga", "Ga", "Ga", "Ga", "Ga", "Ga", "O", "O", "O", "O", "O", "O", "O", "O", "Mg", "Mg", "Mg", "Mg", "O", "O", "O", "O", "O", "O", "O", "O", "Ga", "Ga", "Ga", "Ga", "Ga", "Ga", "Ga", "Ga", "O", "O", "O", "O", "O", "O", "O", "O", "Mg", "Mg", "Mg", "Mg", "O", "O", "O", "O", "O", "O", "O", "O", "Ga", "Ga", "Ga", "Ga", "Ga", "Ga", "Ga", "Ga", "O", "O", "O", "O", "O", "O", "O", "O", "Mg", "Mg", "Mg", "Mg", "O", "O", "O", "O", "O", "O", "O", "O", "Ga", "Ga", "Ga", "Ga", "Ga", "Ga", "Ga", "Ga", "O", "O", "O", "O", "O", "O", "O", "O", "Mg", "Mg", "Ru", "Ru", "Ru", "Ru", "Ru", "Ru", "Ru", "Ru", "Ru", "Ru", "Ru", "Ru", "Ru", "Ru", "Ru", "Ru", "Ru", "Ru", "Ru", "Ru", "Ru", "Ru", "Ru", "Ru", "Ru", "Ru", "Ru", "Ru", "Ru", "Ru", "Ru", "Ru", "Ru", "Ru", "Ru", "Ru", "Ru", "Ru", "Ru", "Ru", "Ru", "Ru", "Ru", "Ru", "Ru", "Ru", "Ru", "Ru", "Ru", "Ru", "Ru", "Ru", "Ru", "Ru", "Ru", "Ru", "Ru", "Ru", "Ru", "Ru", "Ru", "Ru", "Ru", "Ru", "Ru", "Ru", "Ru", "Ru", "Ru", "Ru", "Ru", "Ru", "Ru", "Ru", "Ru", "Ru", "Ru", "Ru", "Ru", "Ru", "Ru", "Ru", "Ru", "Ru"], "positions_angstrom": [[-1.439, 1.466, 5.757], [-7.322, 7.349, 5.757], [0.004, 5.614, 5.52], [-5.879, 11.498, 5.52], [-0.006, 11.727, 5.5], [-5.889, 17.61, 5.5], [0.004, 2.979, 5.5], [-5.88, 8.862, 5.5], [-0.006, 9.092, 5.522], [-5.889, 14.975, 5.522], [-7.309, 16.177, 5.784], [-1.426, 10.294, 5.784], [-1.409, 4.402, 5.764], [-7.292, 10.286, 5.764], [1.422, 4.412, 5.784], [-4.461, 10.296, 5.784], [1.407, 10.305, 5.764], [-4.476, 16.188, 5.764], [3.06, 5.731, 5.735], [-2.824, 11.614, 5.735], [-3.066, 5.73, 5.709], [-8.949, 11.613, 5.709], [2.822, 3.096, 5.731], [-3.061, 8.98, 5.731], [-2.819, 3.093, 5.712], [-8.702, 8.976, 5.712], [1.44, 1.476, 5.753], [-4.443, 7.359, 5.753], [-0.002, 7.354, 6.497], [-5.885, 13.237, 6.497], [1.621, 4.428, 7.716], [-4.262, 10.312, 7.716], [-4.273, 4.397, 7.688], [-10.156, 10.281, 7.688], [4.261, 4.395, 7.716], [-1.622, 10.278, 7.716], [-1.611, 4.428, 7.688], [-7.494, 10.312, 7.688], [-8.793, 14.712, 7.816], [-2.91, 8.828, 7.816], [2.905, 8.835, 7.774], [-2.978, 14.718, 7.774], [-2.906, 5.873, 7.773], [-8.789, 11.756, 7.773], [2.908, 5.879, 7.814], [-2.975, 11.763, 7.814], [-1.558, 7.348, 7.798], [-7.441, 13.232, 7.798], [4.197, 7.361, 7.781], [-1.686, 13.244, 7.781], [-4.199, 7.348, 7.779], [-10.082, 13.231, 7.779], [1.556, 7.36, 7.799], [-4.328, 13.243, 7.799], [-0.0, 10.296, 8.787], [-5.883, 16.179, 8.787], [-0.0, 4.412, 8.787], [-5.883, 10.296, 8.787], [-2.933, 8.602, 9.801], [-8.824, 14.517, 9.766], [2.935, 8.74, 9.788], [-2.946, 14.601, 9.718], [-2.924, 5.982, 9.786], [-8.829, 11.866, 9.732], [2.945, 6.124, 9.807], [-2.95, 11.951, 9.755], [-10.301, 13.205, 9.748], [-4.434, 7.336, 9.737], [1.462, 7.413, 9.777], [-4.446, 13.249, 9.74], [-1.456, 7.313, 9.79], [-7.329, 13.208, 9.75], [-1.439, 1.495, 9.717], [-7.35, 7.383, 9.724], [-0.062, 2.812, 9.993], [-5.888, 8.693, 9.923], [0.005, 8.686, 9.989], [-5.862, 14.581, 9.907], [0.007, 0.131, 9.953], [-5.828, 6.013, 9.961], [0.009, 6.027, 9.993], [-5.927, 11.879, 9.926], [3.03, 5.868, 11.812], [-3.007, 11.768, 11.751], [-2.949, 4.431, 11.04], [-8.799, 10.28, 10.89], [-1.382, 7.492, 11.939], [-7.247, 13.328, 11.761], [-1.327, 1.278, 11.971], [-7.296, 7.302, 11.71], [1.401, 1.538, 11.756], [-4.546, 7.552, 11.913], [1.384, 7.278, 11.928], [-4.524, 13.137, 11.728], [-5.746, 17.572, 11.938], [-0.049, 11.788, 11.938], [0.112, 5.83, 11.942], [-5.983, 11.788, 11.918], [-0.054, 2.857, 11.997], [-5.988, 8.865, 11.895], [-0.016, 8.824, 11.967], [-5.778, 14.672, 11.873], [1.609, 4.469, 12.074], [-4.571, 10.369, 12.077], [1.192, 10.305, 12.08], [-4.478, 16.073, 12.048], [-1.586, 10.331, 12.067], [-7.162, 16.115, 12.054], [-1.212, 4.441, 12.084], [-7.24, 10.333, 12.067], [-2.986, 8.878, 11.804], [2.983, 2.976, 11.754], [-1.009, 21.755, 14.244], [-4.812, 17.882, 14.397], [-7.56, 18.471, 14.292], [-2.83, 19.737, 14.422], [-5.62, 20.346, 14.497], [-8.465, 20.9, 14.392], [-11.117, 21.56, 14.313], [-3.809, 22.238, 14.251], [-6.648, 22.774, 14.292], [-9.24, 23.426, 14.419], [-12.108, 24.026, 14.439], [-14.816, 24.649, 14.391], [-4.509, 24.832, 14.226], [-7.317, 25.35, 14.229], [-10.214, 25.828, 14.267], [-12.918, 26.532, 14.406], [-15.864, 27.106, 14.253], [-8.02, 27.964, 14.243], [-10.77, 28.428, 14.252], [-13.818, 28.994, 14.324], [-11.83, 30.988, 14.319], [-5.237, 16.292, 16.346], [-3.198, 18.245, 16.439], [-6.094, 18.792, 16.435], [-1.266, 20.227, 16.366], [-4.024, 20.794, 16.424], [-6.934, 21.344, 16.441], [-9.661, 21.895, 16.436], [-2.162, 22.752, 16.321], [-4.964, 23.3, 16.316], [-7.674, 23.902, 16.367], [-10.536, 24.428, 16.425], [-13.324, 25.009, 16.445], [-8.884, 19.349, 16.364], [-5.739, 25.83, 16.303], [-8.578, 26.394, 16.295], [-11.284, 26.963, 16.352], [-14.284, 27.5, 16.385], [-12.498, 22.439, 16.38], [-9.352, 28.913, 16.343], [-12.204, 29.424, 16.348], [-16.185, 25.547, 16.356], [-0.894, 21.741, 18.517], [-4.816, 17.819, 18.517], [-7.618, 18.38, 18.517], [-2.855, 19.78, 18.517], [-5.657, 20.341, 18.517], [-8.458, 20.901, 18.517], [-11.26, 21.461, 18.517], [-3.696, 22.302, 18.517], [-6.497, 22.862, 18.517], [-9.299, 23.422, 18.517], [-12.1, 23.982, 18.517], [-14.902, 24.543, 18.517], [-4.536, 24.823, 18.517], [-7.338, 25.383, 18.517], [-10.139, 25.944, 18.517], [-12.941, 26.504, 18.517], [-15.742, 27.064, 18.517], [-8.178, 27.905, 18.517], [-10.98, 28.465, 18.517], [-13.781, 29.025, 18.517], [-11.82, 30.986, 18.517], [-5.19, 16.325, 20.644], [-3.229, 18.286, 20.644], [-6.03, 18.846, 20.644], [-1.268, 20.247, 20.644], [-4.069, 20.808, 20.644], [-6.871, 21.368, 20.644], [-9.672, 21.928, 20.644], [-2.108, 22.769, 20.644], [-4.91, 23.329, 20.644], [-7.711, 23.889, 20.644], [-10.513, 24.45, 20.644], [-13.314, 25.01, 20.644], [-8.832, 19.407, 20.644], [-5.75, 25.85, 20.644], [-8.552, 26.41, 20.644], [-11.353, 26.971, 20.644], [-14.155, 27.531, 20.644], [-12.474, 22.488, 20.644], [-9.392, 28.932, 20.644], [-12.194, 29.492, 20.644], [-16.116, 25.57, 20.644]]}, "structure_relaxed_by_DFT": {"cell_angstrom": [[5.883, 5.883, 0.0], [-11.766, 11.766, 0.0], [0.0, 0.0, 26.145]], "elements": ["Mg", "Mg", "O", "O", "O", "O", "O", "O", "O", "O", "Ga", "Ga", "Ga", "Ga", "Ga", "Ga", "Ga", "Ga", "O", "O", "O", "O", "O", "O", "O", "O", "Mg", "Mg", "Mg", "Mg", "O", "O", "O", "O", "O", "O", "O", "O", "Ga", "Ga", "Ga", "Ga", "Ga", "Ga", "Ga", "Ga", "O", "O", "O", "O", "O", "O", "O", "O", "Mg", "Mg", "Mg", "Mg", "O", "O", "O", "O", "O", "O", "O", "O", "Ga", "Ga", "Ga", "Ga", "Ga", "Ga", "Ga", "Ga", "O", "O", "O", "O", "O", "O", "O", "O", "Mg", "Mg", "Mg", "Mg", "O", "O", "O", "O", "O", "O", "O", "O", "Ga", "Ga", "Ga", "Ga", "Ga", "Ga", "Ga", "Ga", "O", "O", "O", "O", "O", "O", "O", "O", "Mg", "Mg", "Ru", "Ru", "Ru", "Ru", "Ru", "Ru", "Ru", "Ru", "Ru", "Ru", "Ru", "Ru", "Ru", "Ru", "Ru", "Ru", "Ru", "Ru", "Ru", "Ru", "Ru", "Ru", "Ru", "Ru", "Ru", "Ru", "Ru", "Ru", "Ru", "Ru", "Ru", "Ru", "Ru", "Ru", "Ru", "Ru", "Ru", "Ru", "Ru", "Ru", "Ru", "Ru", "Ru", "Ru", "Ru", "Ru", "Ru", "Ru", "Ru", "Ru", "Ru", "Ru", "Ru", "Ru", "Ru", "Ru", "Ru", "Ru", "Ru", "Ru", "Ru", "Ru", "Ru", "Ru", "Ru", "Ru", "Ru", "Ru", "Ru", "Ru", "Ru", "Ru", "Ru", "Ru", "Ru", "Ru", "Ru", "Ru", "Ru", "Ru", "Ru", "Ru", "Ru", "Ru"], "positions_angstrom": [[-1.439, 1.466, 5.757], [-7.322, 7.349, 5.757], [0.004, 5.614, 5.52], [-5.879, 11.498, 5.52], [-0.006, 11.727, 5.5], [-5.889, 17.61, 5.5], [0.004, 2.979, 5.5], [-5.88, 8.862, 5.5], [-0.006, 9.092, 5.522], [-5.889, 14.975, 5.522], [-7.309, 16.177, 5.784], [-1.426, 10.294, 5.784], [-1.409, 4.402, 5.764], [-7.292, 10.286, 5.764], [1.422, 4.412, 5.784], [-4.461, 10.296, 5.784], [1.407, 10.305, 5.764], [-4.476, 16.188, 5.764], [3.06, 5.731, 5.735], [-2.824, 11.614, 5.735], [-3.066, 5.73, 5.709], [-8.949, 11.613, 5.709], [2.822, 3.096, 5.731], [-3.061, 8.98, 5.731], [-2.819, 3.093, 5.712], [-8.702, 8.976, 5.712], [1.44, 1.476, 5.753], [-4.443, 7.359, 5.753], [-0.002, 7.354, 6.497], [-5.885, 13.237, 6.497], [1.621, 4.428, 7.716], [-4.262, 10.312, 7.716], [-4.273, 4.397, 7.688], [-10.156, 10.281, 7.688], [4.261, 4.395, 7.716], [-1.622, 10.278, 7.716], [-1.611, 4.428, 7.688], [-7.494, 10.312, 7.688], [-8.793, 14.712, 7.816], [-2.91, 8.828, 7.816], [2.905, 8.835, 7.774], [-2.978, 14.718, 7.774], [-2.906, 5.873, 7.773], [-8.789, 11.756, 7.773], [2.908, 5.879, 7.814], [-2.975, 11.763, 7.814], [-1.558, 7.348, 7.798], [-7.441, 13.232, 7.798], [4.197, 7.361, 7.781], [-1.686, 13.244, 7.781], [-4.199, 7.348, 7.779], [-10.082, 13.231, 7.779], [1.556, 7.36, 7.799], [-4.328, 13.243, 7.799], [0.0, 10.296, 8.787], [-5.883, 16.179, 8.787], [0.0, 4.412, 8.787], [-5.883, 10.296, 8.787], [-2.931, 8.608, 9.773], [-8.821, 14.517, 9.745], [2.93, 8.74, 9.759], [-2.948, 14.61, 9.71], [-2.925, 5.982, 9.758], [-8.818, 11.858, 9.715], [2.937, 6.117, 9.775], [-2.955, 11.95, 9.739], [-10.305, 13.205, 9.75], [-4.435, 7.331, 9.741], [1.456, 7.408, 9.781], [-4.442, 13.26, 9.759], [-1.454, 7.312, 9.792], [-7.331, 13.206, 9.765], [-1.44, 1.504, 9.729], [-7.344, 7.382, 9.734], [-0.052, 2.817, 9.975], [-5.887, 8.697, 9.894], [-0.001, 8.686, 9.947], [-5.861, 14.576, 9.911], [0.003, 0.135, 9.894], [-5.831, 6.015, 9.949], [0.005, 6.028, 9.953], [-5.923, 11.88, 9.924], [3.019, 5.87, 11.757], [-2.974, 11.745, 11.71], [-2.947, 4.426, 10.988], [-8.802, 10.285, 10.9], [-1.38, 7.481, 11.898], [-7.275, 13.324, 11.764], [-1.358, 1.276, 11.884], [-7.302, 7.32, 11.692], [1.413, 1.499, 11.723], [-4.506, 7.554, 11.859], [1.373, 7.286, 11.886], [-4.503, 13.13, 11.747], [-5.776, 17.575, 11.864], [-0.002, 11.807, 11.966], [0.096, 5.818, 11.901], [-5.972, 11.787, 11.91], [-0.065, 2.851, 12.014], [-5.969, 8.857, 11.862], [-0.027, 8.847, 11.916], [-5.797, 14.68, 11.898], [1.61, 4.503, 12.025], [-4.562, 10.349, 12.051], [1.231, 10.277, 12.036], [-4.5, 16.104, 12.022], [-1.578, 10.293, 12.041], [-7.191, 16.133, 11.998], [-1.261, 4.466, 12.056], [-7.243, 10.326, 12.084], [-2.978, 8.869, 11.758], [2.951, 2.994, 11.707], [-0.986, 21.751, 14.218], [-4.812, 17.876, 14.332], [-7.528, 18.458, 14.264], [-2.808, 19.734, 14.349], [-5.636, 20.357, 14.461], [-8.425, 20.894, 14.339], [-11.15, 21.559, 14.276], [-3.804, 22.238, 14.226], [-6.622, 22.785, 14.262], [-9.28, 23.418, 14.35], [-12.062, 23.997, 14.415], [-14.863, 24.63, 14.326], [-4.54, 24.826, 14.207], [-7.332, 25.354, 14.217], [-10.229, 25.855, 14.256], [-12.973, 26.493, 14.306], [-15.849, 27.115, 14.239], [-8.036, 27.958, 14.235], [-10.815, 28.434, 14.237], [-13.764, 28.986, 14.291], [-11.771, 31.022, 14.301], [-5.246, 16.299, 16.293], [-3.225, 18.244, 16.35], [-6.071, 18.797, 16.358], [-1.263, 20.222, 16.298], [-4.03, 20.788, 16.345], [-6.923, 21.342, 16.372], [-9.67, 21.898, 16.341], [-2.148, 22.749, 16.281], [-4.958, 23.299, 16.271], [-7.715, 23.892, 16.304], [-10.522, 24.425, 16.35], [-13.347, 25.003, 16.348], [-8.886, 19.356, 16.277], [-5.772, 25.825, 16.26], [-8.575, 26.394, 16.265], [-11.372, 26.954, 16.296], [-14.217, 27.513, 16.325], [-12.499, 22.449, 16.328], [-9.384, 28.916, 16.283], [-12.198, 29.452, 16.298], [-16.156, 25.561, 16.308], [-0.894, 21.738, 18.404], [-4.816, 17.815, 18.404], [-7.617, 18.376, 18.404], [-2.855, 19.776, 18.404], [-5.656, 20.337, 18.404], [-8.458, 20.897, 18.404], [-11.259, 21.457, 18.404], [-3.695, 22.298, 18.404], [-6.497, 22.858, 18.404], [-9.298, 23.418, 18.404], [-12.1, 23.979, 18.404], [-14.901, 24.539, 18.404], [-4.536, 24.819, 18.404], [-7.337, 25.38, 18.404], [-10.139, 25.94, 18.404], [-12.94, 26.5, 18.404], [-15.742, 27.06, 18.404], [-8.178, 27.901, 18.404], [-10.979, 28.461, 18.404], [-13.781, 29.021, 18.404], [-11.82, 30.982, 18.404], [-5.189, 16.321, 20.532], [-3.228, 18.282, 20.532], [-6.03, 18.843, 20.532], [-1.267, 20.243, 20.532], [-4.069, 20.804, 20.532], [-6.87, 21.364, 20.532], [-9.672, 21.924, 20.532], [-2.108, 22.765, 20.532], [-4.909, 23.325, 20.532], [-7.711, 23.885, 20.532], [-10.512, 24.446, 20.532], [-13.314, 25.006, 20.532], [-8.831, 19.403, 20.532], [-5.75, 25.846, 20.532], [-8.551, 26.407, 20.532], [-11.353, 26.967, 20.532], [-14.154, 27.527, 20.532], [-12.473, 22.485, 20.532], [-9.392, 28.928, 20.532], [-12.193, 29.488, 20.532], [-16.115, 25.566, 20.532]]}, "run_times": ["search of a film's placings with PET-MAD (196 atoms): 213 s on 16 vCPUs (AMD EPYC).", "r²SCAN+rVV10 relaxation of a slab, 5 runs (84 to 196 atoms): 48 to 824 s each on 16 vCPUs (AMD EPYC).", "r²SCAN+rVV10 levels of a slab (196 atoms): 197 s on 16 vCPUs (AMD EPYC)."]}